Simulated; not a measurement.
{"formula": "CaGe(BO3)2", "space_group": "R-3", "property": "point defect", "of": {"defect": "Li on Ca's site"}, "method": {"name": "HSE06 supercell at one k-point, with the atoms held where r²SCAN left them after a search in PBEsol, and corrected for its size", "program": "VASP 6.6.1, with our DFT code for the band gap and the permittivities, and pydefect 0.10.1 for the correction", "known_error": "Only two deep acceptors' levels were checked, which were 0.06 and 0.13 eV deeper than measured; it binds localised holes less deeply than our study in r²SCAN, by up to 2 eV in the widest gaps."}, "notes": ["Charges from +1 to −1 were calculated, in a supercell of 110 atoms whose images lie 10.8 Å apart. There, at one mean-value k-point, away from Γ, VASP relaxed eleven defect structures with PBEsol, and then, with r²SCAN, the best at each charge that the defect held. A relaxation stops, often at its first step in the second functional, once it is predicted to gain under 4 meV more in the first or 8 meV in the second, and that gain is counted. One that runs out of steps may have up to 50 meV left. The size correction (after Kumagai and Oba) uses a static permittivity of 7.5 to 9.4 by axis.", "Only the nearest neighbours are listed, so longer bonds may be left out.", "The remaining notes are on the crystal's structure and ground state.", "The gap in r²SCAN is typically 20 to 30% too narrow, by our tests."], "caution": "Some of these results are doubtful; see the notes after them.", "values": {"host_band_gap_eV": 6.7, "stable_charges": [0, -1], "further_charges_may_be_stable": true, "transition_levels": [{"charges": "0/-1", "above_valence_band_eV": 0.96, "below_conduction_band_eV": 5.74}]}, "structure": {"cell": {"a": 4.708, "c": 15.637}, "sites": [["Ca", "3a", 0, 0, 0], ["Ge", "3b", 0, 0, 0.5], ["B", "6c", 0, 0, 0.2335], ["O", "18f", 0.0207, 0.4013, 0.9042]], "relaxed_in": "r²SCAN", "starting_structure": "a calculated one, made by putting other elements into a structure from the Materials Project or the Crystallography Open Database and relaxing it with the learned potential PET-OMat"}, "ground_state": {"method": "r²SCAN", "program": "our DFT code", "energy_above_hull_meV_per_atom": 6, "magnetic_order": "none"}, "notes_on_the_results": {"notes": ["VASP then ran HSE06 on two of the defect's structures and on the perfect cell, with the atoms held. Those are the states that were stable in r²SCAN or might become so, and the hybrid hasn't tested any other charge. The valence-band top is the perfect cell's highest level, moved by r²SCAN's step from its k-point to the true top, and the gap of 6.7 eV is HSE06's by our DFT code.", "As the Fermi level rises through the gap, the defect's charge goes from 0 to −1. (0/−1) lies 0.96 eV above the valence-band top and 5.74 eV below the conduction-band bottom. No positive state was found to be stable in the gap (but no starting structure put a second hole into the first one's distortion).", "Counting from the valence-band top, the study from r²SCAN's energies, in the same gap, has (0/−1) at 1.66 eV. That study's energy at a charge of 0 isn't plain r²SCAN's, whose self-interaction tends to spread a carrier. The trapped hole's energy is taken from its orbital, as calculated in the same structure without that carrier.", "At a charge of −1, it has 6 O at 2.31 to 2.36 Å, where Ca had 6 O at 2.37 Å. At a charge of 0, with one unpaired electron and 71% of the atoms' spin on one O, it has 3 O at 1.98 to 2.11 Å, where Ca had 6 O at 2.37 Å (of which 3 O are now 2.62 to 2.84 Å away), and lies 0.5 Å off the site.", "With self-interaction taken out, the study in r²SCAN traps a hole 1.66 eV from the valence-band top, at a charge of 0. Methods can differ by half an eV or more on such a carrier, even on one structure.", "HSE06 often makes so wide a gap too narrow, by a few tenths of an eV or, in the widest, by over 2 eV, so levels may lie further from one edge or both than is given, and one just inside the true gap may be missed."]}, "run_times": {"this_property": ["Our DFT code, r²SCAN single point (10 atoms, 100 k-points): 3 s on 4 vCPUs (Intel Xeon 6975P-C).", "Our DFT code, HSE06 single point with band energies (10 atoms, 4×4×4 k-mesh, bands at 1 k-point): 20 s on 16 vCPUs (Intel Xeon).", "Our DFT code, r²SCAN single point with band energies (10 atoms, 196 k-points, bands at 4 k-points): 4 s on 4 vCPUs (AMD EPYC).", "Our DFT code, r²SCAN DFPT Γ-point phonons, permittivity and Born charges with their ground state (10 atoms, 100 k-points, further k-points of its own for the field's response): 17 s on 4 vCPUs (Intel Xeon 6975P-C).", "pydefect, finite-size charge corrections, 15 runs: 2 to 4 s each on 4 vCPUs (AMD EPYC), summing to 44 s.", "Its runs, timed or not, include those on the perfect crystal, and the semilocal search for the defect's structures."]}}